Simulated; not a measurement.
{"formula": "Sc2Pd3Si5", "space_group": "Ibam", "property": "electric field gradients and quadrupole couplings", "method": {"name": "r²SCAN", "program": "our DFT code", "known_error": "In our tests on 74 crystals, 83 quadrupole couplings of various elements lay typically 10% from the measured ones, and within 25% four times in five, though small ones can be far off."}, "notes": ["The gradients are for atoms at rest. Vzz is the tensor's principal value of largest size. A coupling is the size of eQVzz/h, for the isotope's tabulated quadrupole moment Q (Stone, IAEA, INDC(NDS)-0833, 2021). A site's number counts its element's sites in the structure's order."], "caution": "Some of these results are doubtful; see the notes after them.", "values": {"sites": {"Sc": {"Vzz_1e21_V_per_m2": -2.02, "asymmetry": 0.77, "Vzz_axis": "at 28° to its shortest bond (to Si)", "isotope": "45Sc", "quadrupole_coupling_size_MHz": 10.7, "highest_NQR_line_MHz": 2.16}, "Pd1": {"Vzz_1e21_V_per_m2": -1.48, "asymmetry": 0.81, "isotope": "105Pd", "quadrupole_coupling_size_MHz": 23.6, "highest_NQR_line_MHz": 6.45}, "Pd2": {"Vzz_1e21_V_per_m2": -1.0, "asymmetry": 0.64, "isotope": "105Pd", "quadrupole_coupling_size_MHz": 15.9, "highest_NQR_line_MHz": 4.47}, "Si1": {"Vzz_1e21_V_per_m2": -2.02, "asymmetry": 0.64}, "Si2": {"Vzz_1e21_V_per_m2": -2.04, "asymmetry": 0.93}, "Si3": {"Vzz_1e21_V_per_m2": 2.79, "asymmetry": 0.7}}}, "structure": {"cell": {"a": 9.958, "b": 11.123, "c": 5.789}, "sites": [["Sc", "8j", 0.2289, 0.3718, 0], ["Pd", "4a", 0, 0, 0.25], ["Pd", "8j", 0.117, 0.6379, 0], ["Si", "4b", 0.5, 0, 0.25], ["Si", "8g", 0, 0.2273, 0.25], ["Si", "8j", 0.1531, 0.1145, 0]], "relaxed_in": "r²SCAN", "starting_structure": "a guess, made by putting other elements into a known structure and scaling its cell"}, "ground_state": {"method": "r²SCAN", "program": "our DFT code", "energy_above_hull_meV_per_atom": 72, "magnetic_order": "none"}, "notes_on_the_results": {"notes": ["The gradient at Pd1 and Pd2 is what is left of large parts that cancel. In our repeats of gradients over 0.3 × 10²¹ V/m² that passed our other checks, our DFT code's and VASP's sizes differed by over a quarter at 3 of 36 sites of Pd and 12 of 55 of Pt.", "At Pd1, Pd2, Si1, Si2 and Si3, a coarser mesh of k-points may change the gradient by up to a quarter, or by 0.04 × 10²¹ V/m² where it is small.", "Where the asymmetry is near 1, Vzz's sign and axis say little."]}, "run_times": {"this_property": ["Our DFT code, r²SCAN single point with electric field gradients, 2 runs (20 atoms): 22 s (288 k-points) and 30 s (576 k-points) on 16 vCPUs (Intel Xeon)."]}}